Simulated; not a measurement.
{"formula": "CaCu3Sn4O12", "space_group": "Im-3", "property": "Mössbauer parameters", "of": {"nucleus": "119Sn"}, "method": {"name": "r²SCAN", "program": "dft", "known_error": "In our tests its isomer shifts missed 27 measured ones by 0.12 mm/s on average, and its splittings were typically a quarter off, and too large for tin(II)."}, "notes": ["The parameters are for atoms at rest. The splitting has the sign of eQVzz, for the excited nucleus's tabulated quadrupole moment Q of −132 mb (Stone, IAEA, INDC(NDS)-0833, 2021).", "The hyperfine field rests on the calculated magnetic order, leaves out its orbital and dipolar parts, and isn't given as a value. At Sb in Pd₂MnSb it was 15% too large (Phys. Rev. C 13, OSTI 7362589).", "The isomer shift is against CaSnO₃ or SnO₂, from the density at the nucleus by a straight line that is fitted to measured shifts. How well it ranks similar crystals hasn't been tested.", "Spin–orbit coupling is left out, which can move the gradients at and beside Sn. In our tests it moved some heavy elements' by next to nothing, and Bi's in Bi₂Se₃ by over half.", "The gradients are those of the magnetic state, whose order, uneven filling of the orbitals or slight distortion can give a site a gradient or an asymmetry that the structure's symmetry forbids.", "The remaining notes are on the crystal's structure and ground state.", "r²SCAN can choose the wrong magnetic order, or give one to a crystal that really has none."], "caution": "The crystal's structure or ground state is in some doubt; see the notes after the results.", "values": {"sites": {"Sn": {"isomer_shift_mm_per_s": 0.06, "quadrupole_splitting_mm_per_s": 0.09, "Vzz_1e21_V_per_m2": -1.14, "asymmetry": 0, "Vzz_axis": "along ⟨111⟩", "contact_hyperfine_field_T": null}}}, "structure": {"cell": {"a": 7.664}, "sites": [["Ca", "2a", 0, 0, 0], ["Cu", "6b", 0, 0.5, 0.5], ["Sn", "8c", 0.25, 0.25, 0.25], ["O", "24g", 0, 0.1708, 0.3075]], "relaxed_in": "r²SCAN", "starting_structure": "a calculated one from the Materials Project"}, "ground_state": {"method": "r²SCAN", "program": "dft", "energy_above_hull_meV_per_atom": 34, "magnetic_order": "ferromagnetic"}, "notes_on_the_results": {"notes": ["At Sn the calculation gives a contact hyperfine field of −1.6 T, counted as positive along the crystal's net spin moment.", "By Löwdin's projections, Sn's valence shell holds 0.81 s and 1.52 p electrons, of which the p orbital along the axis of Vzz holds 0.51 electrons, and the two across it 0.50 each on average. These counts move charge from anions to cations, so they compare only between sites with like neighbours, and to about 0.03 electron. So small an imbalance says little about the gradient. In a few test crystals an s electron was worth about +3.6 mm/s of shift, and a p electron −0.4.", "The remaining notes are on the crystal's structure and ground state.", "Without a U, the gap in r²SCAN of a compound with moments on an open d shell can be several times too narrow."]}, "run_times": {"this_property": ["r²SCAN single point with electric field gradients (20 atoms, 6×6×6 k-mesh, spin-polarised): 8 s on 16 vCPUs (AMD EPYC).", "r²SCAN single point (20 atoms, 6×6×6 k-mesh, spin-polarised): 11 s on 16 vCPUs (AMD EPYC).", "Together these used 5.1 vCPU-minutes."]}}